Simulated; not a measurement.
{"material": "monolayer GaTe on VSe₂", "family": "contacts to monolayer semiconductors", "design": {"channel": "GaTe", "contact": "VSe2", "face": null}, "system": "monolayer GaTe on VSe₂", "channel": "GaTe", "contact": "VSe₂", "contact_structure": "1T", "contact_face": "(0001)", "method": "One unstrained sheet on a slab of the contact, relaxed in r²SCAN+rVV10 by our DFT code, with 0.1 eV of Gaussian smearing, from a structure that the learned potential PET-MAD had chosen and relaxed. The free sheet's HSE06 band edges, with spin–orbit shifts from r²SCAN in VASP, are placed by the electrostatic potential at the sheet's innermost atoms. The values are the cells' weighted mean.", "check_against_measurements": {"summary": "Against published spectra of 18 monolayers on clean conductors (such as those of Bruix et al.), hole barriers were 0.20 eV off (root mean square, and 0.64 at worst), and the change from one channel to another 0.13 eV off, while three monolayer transistors' electron barriers (Xing et al. and Liu et al.) were 0.16 to 0.63 eV under the calculated ones. The change from one contact to another is much less sure: in those spectra it was 0.23 eV off, no better than predicting no change (0.20), and in devices, mostly of thicker flakes that were calculated as one sheet, it was 0.34 eV off against 0.42, a gain that rests on one laboratory's series, with only 5 of 14 large calculated changes measured at half their size or more. One more measured contact gave no result, as its relaxation didn't settle. A later comparison, with one spectrum each of MoSSe, WSSe, PtTe₂, phosphorene, arsenene and PbI₂ (such as that of Sakano et al.), was worse: their hole barriers were 0.38 eV off (0.73 for phosphorene), and a change of channel 0.41 eV, against 0.73 for predicting none. Beyond those, only the dichalcogenides of Mo and W, PtSe₂, InSe and GaSe were compared. The other properties, the metallic compounds and most of the other contacts weren't.", "properties": {"electron barrier": {"bar": "missed, with an error of 0.23 eV in a change of contact in spectra, against 0.20 for predicting no change, though it met the bar in devices and, over all the spectra, for a change of channel", "least_change_taken_as_resolved": "0.45 eV"}, "hole barrier": {"bar": "missed, with an error of 0.23 eV in a change of contact in spectra, against 0.20 for predicting no change, though it met the bar in devices and, over all the spectra, for a change of channel", "least_change_taken_as_resolved": "0.45 eV"}}, "failed": {"a barrier's change between two contacts, against spectra": "an error in a change of 0.23 eV, against a bar of 0.40 and 0.20 for predicting no change, though it beat that against devices"}}, "limits": "This is an ideal, clean and static contact to an undoped sheet, unlike a metal that is evaporated straight onto one. The free sheet's edges are moved rigidly, which leaves out the contact's screening of the gap and the mixing of their states. Barriers read from transistors can be far lower. Only pure Fe, Co and Ni have spin, and no charge density wave is looked for, though a contact's free top layer can relax into one. The sheet can shift one thin slab's work function by up to about 0.3 eV.", "definitions": "The electron barrier is the sheet's conduction edge less the Fermi level, and the hole barrier the Fermi level less its valence edge. The spacing is between the two facing planes of atoms. The work of separation parts the two without letting either relax.", "free_sheet": {"structure": "GaSe type", "lattice_A": [4.064, 4.064], "ionisation_energy_eV": 5.626, "electron_affinity_eV": 3.504}, "values": {"electron_barrier_eV": 1.417, "hole_barrier_eV": 0.705, "work_function_of_slab_underside_eV": 5.226, "vacuum_level_change_on_adding_sheet_eV": -0.308, "rigid_work_of_separation_J_per_m2": 0.255, "spacing_between_outer_planes_A": 3.577}, "cells": [{"contact_thickness": "2 layers", "contact_strains": [0.0147, 0.0147], "area_A2": 128.72, "weight": 0.677, "values": {"electron_barrier_eV": 1.425, "hole_barrier_eV": 0.697, "work_function_of_slab_underside_eV": 5.275, "vacuum_level_change_on_adding_sheet_eV": -0.351, "rigid_work_of_separation_J_per_m2": 0.256, "spacing_between_outer_planes_A": 3.543}, "largest_force_eV_per_A": 0.036, "structure_from_learned_potential": {"cell_A": [[12.192, 0.0, 0.0], [-6.096, 10.558, 0.0], [0.0, 0.0, 31.792]], "symbols": ["Ga", "Ga", "Te", "Te", "Ga", "Ga", "Te", "Te", "Ga", "Ga", "Te", "Te", "Ga", "Ga", "Te", "Te", "Ga", "Ga", "Te", "Te", "Ga", "Ga", "Te", "Te", "Ga", "Ga", "Te", "Te", "Ga", "Ga", "Te", "Te", "Ga", "Ga", "Te", "Te", "Se", "Se", "Se", "Se", "Se", "Se", "Se", "Se", "Se", "Se", "Se", "Se", "Se", "V", "V", "V", "V", "V", "V", "V", "V", "V", "V", "V", "V", "V", "Se", "Se", "Se", "Se", "Se", "Se", "Se", "Se", "Se", "Se", "Se", "Se", "Se", "Se", "Se", "Se", "Se", "Se", "Se", "Se", "Se", "Se", "Se", "Se", "Se", "Se", "V", "V", "V", "V", "V", "V", "V", "V", "V", "V", "V", "V", "V", "Se", "Se", "Se", "Se", "Se", "Se", "Se", "Se", "Se", "Se", "Se", "Se", "Se"], "positions_A": [[0.931, 9.874, 23.504], [0.929, 9.864, 21.079], [0.934, 12.225, 24.77], [0.95, 12.222, 19.846], [-1.101, 13.405, 23.507], [-1.094, 13.41, 21.082], [-1.095, 15.749, 24.78], [-1.09, 15.752, 19.814], [-3.134, 16.912, 23.51], [-3.134, 16.906, 21.084], [-3.133, 19.261, 24.779], [-3.132, 19.244, 19.822], [4.991, 9.881, 23.507], [4.992, 9.876, 21.08], [4.995, 12.223, 24.79], [5.007, 12.222, 19.816], [2.972, 13.405, 23.514], [2.982, 13.401, 21.089], [2.96, 15.749, 24.788], [2.972, 15.74, 19.811], [0.935, 16.922, 23.502], [0.94, 16.923, 21.073], [0.928, 19.266, 24.779], [0.925, 19.27, 19.806], [9.05, 9.887, 23.506], [9.042, 9.894, 21.08], [9.06, 12.231, 24.781], [9.057, 12.25, 19.828], [7.022, 13.403, 23.518], [7.022, 13.406, 21.093], [7.027, 15.747, 24.792], [7.02, 15.743, 19.817], [4.994, 16.916, 23.516], [4.989, 16.91, 21.091], [4.989, 19.268, 24.774], [4.974, 19.259, 19.838], [-0.005, -0.001, 16.304], [3.292, 0.791, 16.258], [0.938, 3.237, 16.312], [-1.397, 5.695, 16.304], [-3.734, 8.12, 16.294], [6.551, 1.618, 16.231], [4.215, 4.037, 16.285], [1.884, 6.505, 16.295], [-0.451, 8.945, 16.243], [9.826, 2.443, 16.292], [7.492, 4.867, 16.296], [5.153, 7.31, 16.311], [2.802, 9.764, 16.264], [1.398, 1.346, 14.758], [4.673, 2.163, 14.713], [2.336, 4.596, 14.765], [0.014, 7.025, 14.745], [-2.345, 9.454, 14.722], [7.968, 2.99, 14.734], [5.616, 5.416, 14.761], [3.294, 7.852, 14.753], [0.948, 10.289, 14.697], [-0.934, 3.79, 14.774], [-3.279, 6.216, 14.762], [6.567, 8.656, 14.771], [10.326, 0.553, 14.75], [-0.468, 1.902, 13.229], [2.795, 2.708, 13.216], [0.47, 5.134, 13.228], [-1.872, 7.562, 13.215], [-4.23, 10.01, 13.222], [6.09, 3.531, 13.209], [3.748, 5.953, 13.231], [1.418, 8.38, 13.205], [5.152, 0.266, 13.186], [9.387, 4.336, 13.226], [7.033, 6.766, 13.238], [4.698, 9.206, 13.23], [8.454, 1.095, 13.2], [0.0, 0.0, 10.07], [3.282, 0.812, 10.07], [0.938, 3.249, 10.07], [-1.407, 5.685, 10.07], [-3.751, 8.122, 10.07], [6.565, 1.624, 10.07], [4.22, 4.061, 10.07], [1.876, 6.497, 10.07], [-0.469, 8.934, 10.07], [9.847, 2.436, 10.07], [7.502, 4.873, 10.07], [5.158, 7.31, 10.07], [2.813, 9.746, 10.07], [1.407, 1.354, 8.54], [4.689, 2.166, 8.54], [2.344, 4.602, 8.54], [0.0, 7.039, 8.54], [-2.344, 9.475, 8.54], [7.971, 2.978, 8.54], [5.627, 5.414, 8.54], [3.282, 7.851, 8.54], [0.938, 10.288, 8.54], [-0.938, 3.79, 8.54], [-3.282, 6.227, 8.54], [6.565, 8.663, 8.54], [10.316, 0.541, 8.54], [-0.469, 1.895, 7.0], [2.813, 2.707, 7.0], [0.469, 5.144, 7.0], [-1.876, 7.58, 7.0], [-4.22, 10.017, 7.0], [6.096, 3.519, 7.0], [3.751, 5.956, 7.0], [1.407, 8.392, 7.0], [5.158, 0.271, 7.0], [9.378, 4.332, 7.0], [7.034, 6.768, 7.0], [4.689, 9.205, 7.0], [8.44, 1.083, 7.0]]}, "structure_after_dft": {"cell_A": [[12.192, 0.0, 0.0], [-6.096, 10.558, 0.0], [0.0, 0.0, 31.792]], "symbols": ["Ga", "Ga", "Te", "Te", "Ga", "Ga", "Te", "Te", "Ga", "Ga", "Te", "Te", "Ga", "Ga", "Te", "Te", "Ga", "Ga", "Te", "Te", "Ga", "Ga", "Te", "Te", "Ga", "Ga", "Te", "Te", "Ga", "Ga", "Te", "Te", "Ga", "Ga", "Te", "Te", "Se", "Se", "Se", "Se", "Se", "Se", "Se", "Se", "Se", "Se", "Se", "Se", "Se", "V", "V", "V", "V", "V", "V", "V", "V", "V", "V", "V", "V", "V", "Se", "Se", "Se", "Se", "Se", "Se", "Se", "Se", "Se", "Se", "Se", "Se", "Se", "Se", "Se", "Se", "Se", "Se", "Se", "Se", "Se", "Se", "Se", "Se", "Se", "Se", "V", "V", "V", "V", "V", "V", "V", "V", "V", "V", "V", "V", "V", "Se", "Se", "Se", "Se", "Se", "Se", "Se", "Se", "Se", "Se", "Se", "Se", "Se"], "positions_A": [[0.938, 9.854, 23.489], [0.937, 9.848, 21.063], [0.946, 12.202, 24.745], [0.958, 12.201, 19.818], [-1.085, 13.381, 23.49], [-1.08, 13.385, 21.063], [-1.082, 15.726, 24.752], [-1.074, 15.732, 19.808], [-3.123, 16.884, 23.496], [-3.122, 16.878, 21.069], [-3.127, 19.236, 24.748], [-3.127, 19.22, 19.816], [4.998, 9.859, 23.494], [4.997, 9.854, 21.067], [5.005, 12.202, 24.76], [5.011, 12.199, 19.803], [2.981, 13.382, 23.496], [2.987, 13.38, 21.069], [2.975, 15.727, 24.758], [2.98, 15.725, 19.803], [0.949, 16.904, 23.493], [0.951, 16.908, 21.065], [0.938, 19.249, 24.753], [0.93, 19.252, 19.8], [9.06, 9.868, 23.489], [9.054, 9.872, 21.061], [9.072, 12.212, 24.75], [9.068, 12.226, 19.808], [7.032, 13.382, 23.499], [7.033, 13.383, 21.071], [7.035, 15.724, 24.764], [7.032, 15.721, 19.798], [5.008, 16.895, 23.497], [5.006, 16.894, 21.07], [4.997, 19.247, 24.746], [4.986, 19.241, 19.815], [-0.01, -0.009, 16.293], [3.293, 0.779, 16.17], [0.905, 3.228, 16.309], [-1.397, 5.692, 16.308], [-3.75, 8.075, 16.302], [6.521, 1.627, 16.133], [4.161, 4.092, 16.283], [1.891, 6.517, 16.278], [-0.443, 8.962, 16.153], [9.81, 2.475, 16.296], [7.464, 4.892, 16.298], [5.157, 7.326, 16.355], [2.85, 9.788, 16.262], [1.377, 1.235, 14.745], [4.552, 2.384, 14.686], [2.15, 4.566, 14.773], [0.082, 7.023, 14.741], [-2.459, 9.258, 14.686], [7.872, 3.091, 14.729], [5.593, 5.539, 14.726], [3.422, 7.854, 14.712], [1.172, 10.26, 14.645], [-0.966, 3.816, 14.76], [-3.206, 6.117, 14.759], [6.515, 8.586, 14.731], [10.371, 0.729, 14.751], [-0.478, 1.926, 13.18], [2.737, 2.724, 13.173], [0.446, 5.126, 13.172], [-1.868, 7.519, 13.166], [-4.246, 9.985, 13.175], [6.058, 3.578, 13.168], [3.718, 5.968, 13.225], [1.452, 8.369, 13.167], [5.151, 0.272, 13.35], [9.382, 4.345, 13.176], [7.036, 6.752, 13.21], [4.72, 9.24, 13.214], [8.475, 1.144, 13.165], [0.0, 0.0, 10.11], [3.282, 0.812, 10.11], [0.938, 3.249, 10.11], [-1.407, 5.685, 10.11], [-3.751, 8.122, 10.11], [6.565, 1.624, 10.11], [4.22, 4.061, 10.11], [1.876, 6.497, 10.11], [-0.469, 8.934, 10.11], [9.847, 2.436, 10.11], [7.502, 4.873, 10.11], [5.158, 7.31, 10.11], [2.813, 9.746, 10.11], [1.407, 1.354, 8.583], [4.689, 2.166, 8.583], [2.344, 4.602, 8.583], [0.0, 7.039, 8.583], [-2.344, 9.475, 8.583], [7.971, 2.978, 8.583], [5.627, 5.414, 8.583], [3.282, 7.851, 8.583], [0.938, 10.288, 8.583], [-0.938, 3.79, 8.583], [-3.282, 6.227, 8.583], [6.565, 8.663, 8.583], [10.316, 0.541, 8.583], [-0.469, 1.895, 7.04], [2.813, 2.707, 7.04], [0.469, 5.144, 7.04], [-1.876, 7.58, 7.04], [-4.22, 10.017, 7.04], [6.096, 3.519, 7.04], [3.751, 5.956, 7.04], [1.407, 8.392, 7.04], [5.158, 0.271, 7.04], [9.378, 4.332, 7.04], [7.034, 6.768, 7.04], [4.689, 9.205, 7.04], [8.44, 1.083, 7.04]]}}, {"contact_thickness": "2 layers", "contact_strains": [-0.0308, -0.0308], "area_A2": 171.63, "weight": 0.323, "values": {"electron_barrier_eV": 1.4, "hole_barrier_eV": 0.722, "work_function_of_slab_underside_eV": 5.123, "vacuum_level_change_on_adding_sheet_eV": -0.218, "rigid_work_of_separation_J_per_m2": 0.251, "spacing_between_outer_planes_A": 3.646}, "largest_force_eV_per_A": 0.016, "structure_from_learned_potential": {"cell_A": [[-0.0, 14.078, 0.0], [-12.192, -7.039, 0.0], [0.0, 0.0, 32.212]], "symbols": ["Ga", "Ga", "Te", "Te", "Ga", "Ga", "Te", "Te", "Ga", "Ga", "Te", "Te", "Ga", "Ga", "Te", "Te", "Ga", "Ga", "Te", "Te", "Ga", "Ga", "Te", "Te", "Ga", "Ga", "Te", "Te", "Ga", "Ga", "Te", "Te", "Ga", "Ga", "Te", "Te", "Ga", "Ga", "Te", "Te", "Ga", "Ga", "Te", "Te", "Ga", "Ga", "Te", "Te", "Se", "Se", "Se", "Se", "Se", "Se", "Se", "Se", "Se", "Se", "Se", "Se", "Se", "Se", "Se", "Se", "Se", "Se", "Se", "V", "V", "V", "V", "V", "V", "V", "V", "V", "V", "V", "V", "V", "V", "V", "V", "V", "V", "V", "Se", "Se", "Se", "Se", "Se", "Se", "Se", "Se", "Se", "Se", "Se", "Se", "Se", "Se", "Se", "Se", "Se", "Se", "Se", "Se", "Se", "Se", "Se", "Se", "Se", "Se", "Se", "Se", "Se", "Se", "Se", "Se", "Se", "Se", "Se", "Se", "Se", "Se", "V", "V", "V", "V", "V", "V", "V", "V", "V", "V", "V", "V", "V", "V", "V", "V", "V", "V", "V", "Se", "Se", "Se", "Se", "Se", "Se", "Se", "Se", "Se", "Se", "Se", "Se", "Se", "Se", "Se", "Se", "Se", "Se", "Se"], "positions_A": [[-12.305, 5.564, 23.914], [-12.31, 5.568, 21.487], [-12.303, 7.905, 25.199], [-12.306, 7.927, 20.243], [-8.241, 5.563, 23.918], [-8.231, 5.561, 21.49], [-8.241, 7.905, 25.199], [-8.228, 7.918, 20.244], [-10.272, 9.082, 23.929], [-10.269, 9.09, 21.503], [-10.272, 11.425, 25.211], [-10.272, 11.431, 20.236], [-12.303, 12.6, 23.94], [-12.304, 12.595, 21.515], [-12.302, 14.952, 25.202], [-12.317, 14.935, 20.246], [-6.206, 9.082, 23.936], [-6.199, 9.081, 21.51], [-6.208, 11.429, 25.207], [-6.207, 11.426, 20.245], [-8.244, 12.599, 23.936], [-8.243, 12.593, 21.511], [-8.245, 14.95, 25.201], [-8.234, 14.932, 20.244], [-10.274, 16.121, 23.92], [-10.275, 16.109, 21.493], [-10.274, 18.468, 25.189], [-10.27, 18.462, 20.246], [-2.146, 9.084, 23.932], [-2.154, 9.078, 21.506], [-2.14, 11.432, 25.199], [-2.159, 11.428, 20.243], [-4.178, 12.605, 23.935], [-4.181, 12.606, 21.509], [-4.179, 14.949, 25.211], [-4.173, 14.947, 20.236], [-6.21, 16.121, 23.933], [-6.203, 16.112, 21.508], [-6.214, 18.468, 25.202], [-6.189, 18.456, 20.245], [-2.148, 16.12, 23.938], [-2.151, 16.123, 21.512], [-2.145, 18.467, 25.21], [-2.144, 18.468, 20.248], [-4.178, 19.644, 23.941], [-4.172, 19.641, 21.516], [-4.175, 21.99, 25.212], [-4.176, 21.979, 20.236], [-10.908, -4.11, 16.678], [-7.707, -3.718, 16.7], [-9.618, -1.108, 16.688], [-11.523, 1.502, 16.629], [-6.424, -0.731, 16.705], [-8.355, 1.88, 16.63], [-10.267, 4.449, 16.564], [-3.204, -0.381, 16.684], [-5.16, 2.237, 16.686], [-7.09, 4.832, 16.628], [-9.001, 7.387, 16.619], [0.004, -0.033, 16.62], [-1.931, 2.575, 16.7], [-3.86, 5.2, 16.705], [-5.785, 7.786, 16.685], [-0.624, 5.556, 16.702], [-2.539, 8.167, 16.684], [-4.477, 10.745, 16.7], [-1.253, 11.114, 16.621], [-9.413, -2.976, 15.1], [-6.202, -2.596, 15.117], [-8.122, -0.007, 15.083], [-10.043, 2.585, 14.996], [-4.926, 0.374, 15.104], [-6.838, 2.975, 15.047], [-8.766, 5.565, 14.99], [-1.729, 0.737, 15.073], [-3.639, 3.341, 15.11], [-5.549, 5.94, 15.08], [-7.483, 8.526, 15.074], [-10.708, -5.932, 15.035], [-0.435, 3.692, 15.105], [-2.341, 6.291, 15.11], [-4.266, 8.89, 15.101], [-11.326, -0.39, 15.081], [-1.058, 9.247, 15.043], [-3.0, 11.849, 15.074], [-11.984, 5.18, 14.987], [-11.124, -2.24, 13.504], [-7.909, -1.863, 13.51], [-9.831, 0.708, 13.463], [-11.772, 3.318, 13.419], [-6.626, 1.104, 13.488], [-8.538, 3.702, 13.421], [-10.486, 6.313, 13.414], [-3.441, 1.494, 13.504], [-5.329, 4.089, 13.488], [-7.245, 6.691, 13.458], [-9.192, -4.804, 13.48], [-0.236, 1.863, 13.48], [-2.141, 4.446, 13.517], [-4.045, 7.047, 13.506], [-5.977, 9.645, 13.508], [-0.853, 7.385, 13.487], [-2.789, 10.0, 13.483], [-4.721, -1.478, 13.508], [-1.529, 12.976, 13.455], [-10.908, -4.075, 10.189], [-7.7, -3.705, 10.189], [-9.625, -1.111, 10.189], [-11.55, 1.482, 10.189], [-6.417, -0.741, 10.189], [-8.342, 1.852, 10.189], [-10.267, 4.446, 10.189], [-3.208, -0.37, 10.189], [-5.133, 2.223, 10.189], [-7.058, 4.816, 10.189], [-8.983, 7.409, 10.189], [0.0, 0.0, 10.189], [-1.925, 2.593, 10.189], [-3.85, 5.186, 10.189], [-5.775, 7.78, 10.189], [-0.642, 5.557, 10.189], [-2.567, 8.15, 10.189], [-4.492, 10.743, 10.189], [-1.283, 11.114, 10.189], [-9.411, -2.964, 8.597], [-6.203, -2.593, 8.597], [-8.128, 0.0, 8.597], [-10.053, 2.593, 8.597], [-4.919, 0.37, 8.597], [-6.844, 2.964, 8.597], [-8.769, 5.557, 8.597], [-1.711, 0.741, 8.597], [-3.636, 3.334, 8.597], [-5.561, 5.927, 8.597], [-7.486, 8.521, 8.597], [-10.694, -5.927, 8.597], [-0.428, 3.705, 8.597], [-2.353, 6.298, 8.597], [-4.278, 8.891, 8.597], [-11.336, -0.37, 8.597], [-1.069, 9.262, 8.597], [-2.994, 11.855, 8.597], [-11.978, 5.186, 8.597], [-11.122, -2.223, 7.0], [-7.914, -1.852, 7.0], [-9.839, 0.741, 7.0], [-11.764, 3.334, 7.0], [-6.63, 1.111, 7.0], [-8.556, 3.705, 7.0], [-10.48, 6.298, 7.0], [-3.422, 1.482, 7.0], [-5.347, 4.075, 7.0], [-7.272, 6.668, 7.0], [-9.197, -4.816, 7.0], [-0.214, 1.852, 7.0], [-2.139, 4.446, 7.0], [-4.064, 7.039, 7.0], [-5.989, 9.632, 7.0], [-0.856, 7.409, 7.0], [-2.78, 10.002, 7.0], [-4.706, -1.482, 7.0], [-1.497, 12.966, 7.0]]}, "structure_after_dft": {"cell_A": [[-0.0, 14.078, 0.0], [-12.192, -7.039, 0.0], [0.0, 0.0, 32.212]], "symbols": ["Ga", "Ga", "Te", "Te", "Ga", "Ga", "Te", "Te", "Ga", "Ga", "Te", "Te", "Ga", "Ga", "Te", "Te", "Ga", "Ga", "Te", "Te", "Ga", "Ga", "Te", "Te", "Ga", "Ga", "Te", "Te", "Ga", "Ga", "Te", "Te", "Ga", "Ga", "Te", "Te", "Ga", "Ga", "Te", "Te", "Ga", "Ga", "Te", "Te", "Ga", "Ga", "Te", "Te", "Se", "Se", "Se", "Se", "Se", "Se", "Se", "Se", "Se", "Se", "Se", "Se", "Se", "Se", "Se", "Se", "Se", "Se", "Se", "V", "V", "V", "V", "V", "V", "V", "V", "V", "V", "V", "V", "V", "V", "V", "V", "V", "V", "V", "Se", "Se", "Se", "Se", "Se", "Se", "Se", "Se", "Se", "Se", "Se", "Se", "Se", "Se", "Se", "Se", "Se", "Se", "Se", "Se", "Se", "Se", "Se", "Se", "Se", "Se", "Se", "Se", "Se", "Se", "Se", "Se", "Se", "Se", "Se", "Se", "Se", "Se", "V", "V", "V", "V", "V", "V", "V", "V", "V", "V", "V", "V", "V", "V", "V", "V", "V", "V", "V", "Se", "Se", "Se", "Se", "Se", "Se", "Se", "Se", "Se", "Se", "Se", "Se", "Se", "Se", "Se", "Se", "Se", "Se", "Se"], "positions_A": [[-12.311, 5.564, 23.932], [-12.316, 5.568, 21.506], [-12.307, 7.91, 25.191], [-12.308, 7.92, 20.252], [-8.236, 5.562, 23.933], [-8.231, 5.564, 21.506], [-8.24, 7.907, 25.194], [-8.231, 7.915, 20.253], [-10.272, 9.082, 23.936], [-10.27, 9.086, 21.509], [-10.276, 11.426, 25.2], [-10.272, 11.428, 20.242], [-12.307, 12.594, 23.935], [-12.308, 12.591, 21.507], [-12.309, 14.942, 25.192], [-12.317, 14.938, 20.25], [-6.205, 9.084, 23.94], [-6.202, 9.087, 21.512], [-6.21, 11.426, 25.206], [-6.21, 11.426, 20.24], [-8.241, 12.593, 23.94], [-8.24, 12.59, 21.512], [-8.243, 14.943, 25.196], [-8.24, 14.932, 20.251], [-10.275, 16.111, 23.933], [-10.276, 16.105, 21.506], [-10.275, 18.464, 25.182], [-10.274, 18.463, 20.267], [-2.149, 9.081, 23.936], [-2.153, 9.08, 21.509], [-2.149, 11.427, 25.194], [-2.16, 11.43, 20.252], [-4.185, 12.602, 23.94], [-4.189, 12.603, 21.512], [-4.179, 14.947, 25.2], [-4.18, 14.944, 20.243], [-6.211, 16.115, 23.937], [-6.209, 16.112, 21.51], [-6.207, 18.464, 25.192], [-6.2, 18.458, 20.251], [-2.151, 16.121, 23.935], [-2.154, 16.125, 21.507], [-2.147, 18.465, 25.198], [-2.147, 18.465, 20.236], [-4.175, 19.64, 23.935], [-4.171, 19.64, 21.507], [-4.177, 21.983, 25.2], [-4.18, 21.985, 20.242], [-10.913, -4.097, 16.616], [-7.71, -3.714, 16.637], [-9.622, -1.1, 16.623], [-11.53, 1.499, 16.566], [-6.417, -0.731, 16.641], [-8.348, 1.878, 16.569], [-10.266, 4.447, 16.51], [-3.196, -0.382, 16.618], [-5.145, 2.235, 16.624], [-7.083, 4.826, 16.565], [-9.002, 7.39, 16.56], [0.006, -0.027, 16.558], [-1.925, 2.579, 16.633], [-3.859, 5.193, 16.637], [-5.789, 7.776, 16.62], [-0.631, 5.559, 16.636], [-2.548, 8.156, 16.621], [-4.479, 10.739, 16.637], [-1.256, 11.108, 16.562], [-9.42, -2.958, 15.034], [-6.202, -2.594, 15.051], [-8.114, -0.002, 15.018], [-10.043, 2.584, 14.939], [-4.91, 0.374, 15.037], [-6.821, 2.971, 14.986], [-8.764, 5.567, 14.934], [-1.723, 0.746, 15.006], [-3.627, 3.341, 15.038], [-5.548, 5.934, 15.011], [-7.491, 8.532, 15.011], [-10.712, -5.914, 14.976], [-0.44, 3.707, 15.036], [-2.35, 6.286, 15.039], [-4.278, 8.881, 15.035], [-11.336, -0.385, 15.013], [-1.073, 9.238, 14.983], [-3.002, 11.842, 15.011], [-11.988, 5.182, 14.932], [-11.125, -2.234, 13.439], [-7.907, -1.861, 13.451], [-9.829, 0.709, 13.409], [-11.775, 3.315, 13.374], [-6.616, 1.1, 13.43], [-8.534, 3.698, 13.376], [-10.486, 6.315, 13.371], [-3.433, 1.49, 13.439], [-5.324, 4.082, 13.424], [-7.248, 6.69, 13.404], [-9.194, -4.797, 13.424], [-0.233, 1.869, 13.419], [-2.14, 4.446, 13.445], [-4.052, 7.042, 13.439], [-5.983, 9.643, 13.448], [-0.86, 7.384, 13.424], [-2.797, 9.994, 13.426], [-4.718, -1.483, 13.449], [-1.528, 12.972, 13.402], [-10.908, -4.075, 10.243], [-7.7, -3.705, 10.243], [-9.625, -1.111, 10.243], [-11.55, 1.482, 10.243], [-6.417, -0.741, 10.243], [-8.342, 1.852, 10.243], [-10.267, 4.446, 10.243], [-3.208, -0.37, 10.243], [-5.133, 2.223, 10.243], [-7.058, 4.816, 10.243], [-8.983, 7.409, 10.243], [0.0, 0.0, 10.243], [-1.925, 2.593, 10.243], [-3.85, 5.186, 10.243], [-5.775, 7.78, 10.243], [-0.642, 5.557, 10.243], [-2.567, 8.15, 10.243], [-4.492, 10.743, 10.243], [-1.283, 11.114, 10.243], [-9.411, -2.964, 8.66], [-6.203, -2.593, 8.66], [-8.128, 0.0, 8.66], [-10.053, 2.593, 8.66], [-4.919, 0.37, 8.66], [-6.844, 2.964, 8.66], [-8.769, 5.557, 8.66], [-1.711, 0.741, 8.66], [-3.636, 3.334, 8.66], [-5.561, 5.927, 8.66], [-7.486, 8.521, 8.66], [-10.694, -5.927, 8.66], [-0.428, 3.705, 8.66], [-2.353, 6.298, 8.66], [-4.278, 8.891, 8.66], [-11.336, -0.37, 8.66], [-1.069, 9.262, 8.66], [-2.994, 11.855, 8.66], [-11.978, 5.186, 8.66], [-11.122, -2.223, 7.061], [-7.914, -1.852, 7.061], [-9.839, 0.741, 7.061], [-11.764, 3.334, 7.061], [-6.63, 1.111, 7.061], [-8.556, 3.705, 7.061], [-10.48, 6.298, 7.061], [-3.422, 1.482, 7.061], [-5.347, 4.075, 7.061], [-7.272, 6.668, 7.061], [-9.197, -4.816, 7.061], [-0.214, 1.852, 7.061], [-2.139, 4.446, 7.061], [-4.064, 7.039, 7.061], [-5.989, 9.632, 7.061], [-0.856, 7.409, 7.061], [-2.78, 10.002, 7.061], [-4.706, -1.482, 7.061], [-1.497, 12.966, 7.061]]}}], "notes_on_the_results": {"notes": ["in the first cell, the contact's top layer has distorted, by up to 0.26 Å, as in a charge density wave that fits this cell or by the sheet's pull, while the slab's bottom was held flat, so the barriers and the step in the vacuum level include any change that this makes in the contact", "in the second cell, the contact's top layer has distorted, by up to 0.09 Å, as in a charge density wave that fits this cell or by the sheet's pull, while the slab's bottom was held flat, so the barriers and the step in the vacuum level include any change that this makes in the contact"]}, "run_times": ["starting structure from the learned potential PET-MAD, 2 runs (114 to 162 atoms): 36 to 56 s each on 16 vCPUs (AMD EPYC).", "r²SCAN+rVV10 relaxation in our DFT code, 2 runs (114 to 162 atoms): 1,312 to 2,381 s each on 60 vCPUs (AMD EPYC).", "r²SCAN+rVV10 single point in our DFT code, 2 runs (114 to 162 atoms): 375 to 485 s each on 60 vCPUs (AMD EPYC, Intel Xeon).", "r²SCAN+rVV10 single points on the whole and its two parts in our DFT code (114 atoms): 216 s on 60 vCPUs (AMD EPYC).", "r²SCAN+rVV10 single points on the whole and its two parts in our DFT code (162 atoms): 451 s on 60 vCPUs (Intel Xeon)."]}